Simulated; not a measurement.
{"formula": "Ti2.5Mn2.5Ge3", "space_group": "P6_3/mcm", "property": "random alloy", "of": {"alloy": "(Ti1-xMnx)5Ge3", "x": 0.5}, "method": {"name": "r²SCAN on a special quasirandom cell of 64 atoms, at 0 K and without the entropy of mixing", "program": "The DFT code, and icet 4.0 for the arrangement", "known_error": "We have no test on such alloys, and in our tests on eight alloys of two metals, the mixing energy missed the measured or fitted one by 17 meV per atom on average, and by 48 in Cu–Au."}, "notes": ["In our tests on metals, r²SCAN made strong magnets' moments 14% too large on average, and gave moments to many that have no magnetic order, which can also shift a mixing energy.", "Ti is spread evenly over 2 kinds of site, though real atoms may prefer one."], "values": {"mixing_energy_meV_per_atom": 13.2, "interaction_parameter_eV_per_shared_site": 0.084, "formation_energy_eV_per_atom": -0.458, "net_spin_moment_μB_per_atom": 0.98, "mean_sizes_of_spin_moments_in_atomic_spheres_μB": {"Mn": 3.45, "Ti": 0.21, "Ge": 0.07}, "density_g_per_cm3": 6.42, "volume_Å3_per_atom": 15.36, "volume_above_vegards_law_percent": 2.5}, "structure": {"cell": {"a": 7.411, "c": 5.168}, "sites": [[{"Ti": 0.5, "Mn": 0.5}, "4d", "1/3", "2/3", 0], [{"Ti": 0.5, "Mn": 0.5}, "6g", 0.2454, 0, 0.25], ["Ge", "6g", 0.6081, 0, 0.25]], "relaxed_in": "r²SCAN", "starting_structure": "one between the relaxed Ti5Ge3 and Mn5Ge3, both begun in the structure of Ti5Ge3, which is a measured one from the Crystallography Open Database"}, "ground_state": {"method": "r²SCAN", "program": "dft", "energy_above_hull_meV_per_atom": 87}, "notes_on_the_results": {"notes": ["Among measured and predicted phases the hull is of TiMnGe (P-62m) and Ge, and lies 74 meV per atom below the end members in this structure, from which the mixing energy is taken.", "The mixing energy takes the end members on the cell's own k-points, and would be 13.2 meV per atom with them on their usual meshes. In our tests on small cells of metals, the k-points left errors of up to 4 meV per atom in the mixing energy.", "The cell's spins were started in the ferromagnetic order that was found for Mn5Ge3. No other start was tried, so a lower state may exist, and a real alloy's spins may be disordered. The mixing energy is taken from each end member's own lowest state, which for Ti5Ge3 has no moments.", "Of its spins, 9 of the 9 on Ti ended against the net moment, and none had turned over.", "The structure is the supercell's average, in Ti5Ge3's symmetry, and the atoms lie up to 0.11 Å from its sites. A learned potential took the relaxation's first steps, and DFT finished it.", "The formation energy is relative to antiferromagnetic δ-Mn (lower in r²SCAN than its usual form), ω-Ti (lower in r²SCAN than its usual form) and diamond Ge."]}, "run_times": {"this_property": ["r²SCAN single point, 10 runs (16 atoms): from 8 s (175 k-points, light settings) to 38 s (175 k-points, spin-polarised, light settings) on 4 vCPUs (AMD EPYC), summing to 3.4 min.", "r²SCAN single point, 3 runs (spin-polarised, light settings): from 9 s (16 atoms, 175 k-points) to 50 s (32 atoms, 100 k-points) on 16 vCPUs (AMD EPYC), summing to 96 s.", "r²SCAN relaxation (16 atoms, 175 k-points, 5 steps): 8 s on 16 vCPUs (AMD EPYC).", "r²SCAN single point with band energies (16 atoms, 216 k-points, bands at 104 k-points): 13 s on 16 vCPUs (AMD EPYC).", "The learned potential PET-OMat, first guess at the structure, which DFT may not use (16 atoms): 9 s on 4 vCPUs (AMD EPYC).", "r²SCAN single point, 8 runs (16 atoms, spin-polarised): from 16 s (80 k-points) to 31 s (175 k-points, light settings) on 4 vCPUs (AMD EPYC), summing to 3.1 min.", "r²SCAN single point, 11 runs: from 9 s (16 atoms, 175 k-points, spin-polarised, light settings) to 8.8 min (64 atoms, 112 k-points, spin-polarised) on 16 vCPUs (AMD EPYC), summing to 15 min.", "r²SCAN relaxation, 5 runs (spin-polarised): from 19 s (16 atoms, 216 k-points, 6 steps) to 7.1 min (64 atoms, 54 k-points, 6 steps) on 16 vCPUs (AMD EPYC), summing to 10 min.", "r²SCAN single point with band energies (16 atoms, 480 k-points, bands at 104 k-points, spin-polarised): 31 s on 16 vCPUs (AMD EPYC).", "The learned potential PET-OMat, relaxations of the shaken end members, with the choice of their supercell (64 atoms): 28 s on 4 vCPUs (AMD EPYC).", "icet and the learned potential PET-OMat, search for a special quasirandom structure, and its relaxation to start DFT from (64 atoms): 35 s on 4 vCPUs (AMD EPYC).", "Together these used 7.8 vCPU-hours.", "Its runs, timed or not, include those on its pure end members."]}}